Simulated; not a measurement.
{"formula": "KHC5O4S2", "space_group": "P2_1/c", "property": "orbital make-up of the electronic states", "method": {"name": "r²SCAN+rVV10, with Löwdin's projections of the states", "program": "our DFT code", "known_error": "In our tests on 61 crystals, our DFT code and VASP agreed within 0.05 eV on a centre and 1 point on a share nine times in ten, but another choice of orbitals often changes a share by 10 to 60% of itself, and typically moves a centre by 0.1 eV, or by 0.3 for an early metal's d and 0.7 for a metal's p."}, "notes": ["Our DFT code projects the states on free atoms' orbitals, made orthogonal by Löwdin's method, and our own script averages over energy, so counts and shares are approximate.", "A shell's centre is the mean energy of the middle 80% of its filled states, over all its element's atoms, and its marks are the means around their 10% and 90% points. Its count includes its share of the bonds, so a formally empty shell has one too.", "Energies are from the valence-band top, and states are counted down to −12 eV, or −17 for K 3p. A shell may have gaps between its marks, so its centre is a mean and needn't be a level. Weight in a distant band can pull a mark far out, and the centre too.", "The shares of the highest filled and the lowest empty state are means over any states that are degenerate with them. Those within 0.3 eV can differ, since a flatter band nearby can outweigh that state.", "The rest of the states lies in shells that aren't named, such as most elements' outer s, or in no orbital, as between the atoms. Most metals' empty p shells aren't projected on, so their neighbours' counts and shares take in part of that weight."], "caution": "Some of these results are doubtful; see the notes after them.", "values": {"filled_shells": {"K 3p": {"electrons_per_atom": 6.0, "centre_eV": -13.17, "lower_mark_eV": -13.3, "upper_mark_eV": -12.9}, "H 1s": {"electrons_per_atom": 0.4, "centre_eV": -10.58, "lower_mark_eV": -11.5, "upper_mark_eV": -5.6}, "C 2p": {"electrons_per_atom": 2.1, "centre_eV": -6.65, "lower_mark_eV": -10.4, "upper_mark_eV": -2.7}, "O 2p": {"electrons_per_atom": 4.6, "centre_eV": -5.09, "lower_mark_eV": -9.2, "upper_mark_eV": -2.7}, "S 3p": {"electrons_per_atom": 3.7, "centre_eV": -4.79, "lower_mark_eV": -8.2, "upper_mark_eV": -1.5}}, "shares_within_0.3_eV_of_the_valence_band_top_percent": {"S 3p": 60, "C 2p": 34, "O 2p": 4, "the rest": 3}, "shares_within_0.3_eV_of_the_conduction_band_bottom_percent": {"C 2p": 60, "O 2p": 25, "S 3p": 10, "the rest": 5}, "shares_of_the_highest_filled_state_percent": {"S 3p": 58, "C 2p": 35, "O 2p": 5, "the rest": 2}, "shares_of_the_lowest_empty_state_percent": {"C 2p": 61, "O 2p": 25, "S 3p": 10, "the rest": 5}}, "structure": {"cell": {"a": 8.818, "b": 3.887, "c": 23.551, "beta": 109.1}, "sites": [["K", "4e", 0.0813, 0.0367, 0.1837], ["H", "4e", 0.4665, 0.7478, 0.7952], ["C", "4e", 0.2657, 0.5459, 0.8183], ["C", "4e", 0.3432, 0.0278, 0.6468], ["C", "4e", 0.3906, 0.1012, 0.372], ["C", "4e", 0.4473, 0.6089, 0.1137], ["C", "4e", 0.4942, 0.0804, 0.9739], ["O", "4e", 0.1236, 0.0341, 0.3113], ["O", "4e", 0.1994, 0.5474, 0.1285], ["O", "4e", 0.3074, 0.7413, 0.7827], ["O", "4e", 0.4041, 0.2262, 0.6931], ["S", "4e", 0.3091, 0.2027, 0.9217], ["S", "4e", 0.3377, 0.6848, 0.5472]], "relaxed_in": "r²SCAN+rVV10", "starting_structure": "a measured one from the Crystallography Open Database"}, "ground_state": {"method": "r²SCAN+rVV10", "program": "our DFT code", "energy_above_hull_meV_per_atom": 195, "magnetic_order": "none"}, "notes_on_the_results": {"notes": ["What a shell has below the lowest energy that is counted, as in the 2s bands of N, O and F, is left out, so its count can be short. That limit may run through a band here, so the marks and centres of H 1s and C 2p may depend on it.", "The highest energy at which K 3p holds most of the states is −13.03 eV, with no empty range between that and the next filled states.", "The remaining notes are on the crystal's structure and ground state.", "At its size, the gap in r²SCAN+rVV10 is typically 20 to 40% too narrow, by our tests, and can be under half the real one."]}, "run_times": {"this_property": ["Our DFT code, r²SCAN+rVV10 single point with density of states (52 atoms, 96 k-points, 294-point k-mesh for the density of states): 2.8 min on 16 vCPUs (AMD EPYC)."]}}